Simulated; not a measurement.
{"formula": "LiNiH3", "space_group": "Pm-3m", "property": "surface energy and work function", "of": {"face": "(1 1 0)", "termination": "half a plane of H, with LiNiH at 1.14 Å beneath it as cut"}, "method": {"name": "r²SCAN on a slab", "program": "dft", "known_error": "In our r²SCAN tests, work functions were 0.2 eV too low on average and up to 0.7 (37 faces of 16 crystals), and five elements' mean surface energies within 21% of measurement; compounds' are untested."}, "notes": ["The slab has no spin, so any moment that Ni would take up at the face is left out.", "The surface stress is rough: in our test on one face of a metal, it went from 0.8 to 1.9 N/m with the mesh and the thickness.", "The cut leaves half of one plane on each side, and a face that ends in a whole plane can have very different values.", "The cut breaks 41.0 Li–H (2.27 Å) and 13.7 Ni–H (1.61 Å) bonds per nm², for the two new faces together.", "The slab is bare and stoichiometric. A learned potential (PET-OMat) chose its cut and starting positions, from which r²SCAN relaxed it. A reconstruction may have been missed, and no other thickness was tried."], "structure": {"cell": {"a": 3.216}, "sites": [["Li", "1a", 0, 0, 0], ["Ni", "1b", 0.5, 0.5, 0.5], ["H", "3c", 0, 0.5, 0.5]], "relaxed_in": "r²SCAN", "starting_structure": "a calculated one from the Materials Cloud three-dimensional crystals database, as copied in the data set Massive Atomic Diversity", "slab": {"atoms": 60, "thickness_A": 13.6, "surface_cell": {"a": 4.55, "b": 6.43, "gamma": 90.0}}}, "values": {"surface_energy_J_per_m2": 1.08, "work_function_eV": 4.71, "tensile_surface_stress_averaged_over_directions_N_per_m": 1.5, "outer_atoms_move_out_from_slab_middle_A": {"H": -0.23}}, "ground_state": {"method": "r²SCAN", "program": "dft", "energy_above_hull_meV_per_atom": 0, "magnetic_order": "none"}, "notes_on_the_results": {"notes": ["Another cut of this face gives 1.24 J/m², as the mean of its two sides."]}, "run_times": {"this_property": ["The learned potential PET-OMat, first guess at the structure, which DFT may not use (5 atoms): 8 s on 4 vCPUs (AMD EPYC).", "The learned potential PET-OMat, screening and relaxations of candidate slabs, 3 runs (at most 112 atoms): from 42 s (1 face) to 4.3 min (7 faces) on 16 vCPUs (AMD EPYC), summing to 6.0 min.", "r²SCAN relaxation in a fixed cell, 5 runs (cell with vacuum): from 14 s (25 atoms, 144 k-points, 4 steps) to 61 s (60 atoms, 40 k-points, 5 steps) on 16 vCPUs (Intel Xeon), summing to 2.6 min.", "r²SCAN single point, 5 runs (cell with vacuum): from 19 s (25 atoms, 289 k-points) to 65 s (60 atoms, 84 k-points) on 16 vCPUs (Intel Xeon), summing to 3.7 min.", "r²SCAN single point, 4 runs: from 16 s (5 atoms, 6,069 k-points) to 1.8 min (10 atoms, 2,940 k-points) on 4 vCPUs (Intel Xeon), summing to 3.8 min.", "Together these used 3.6 vCPU-hours.", "These runs were for 5 cuts of its faces together."]}}